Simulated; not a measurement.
{"formula": "CuSe", "space_group": "P6_3/mmc", "property": "relaxed structure and ground state", "method": {"name": "r²SCAN", "program": "ABINIT 10.8.3", "in_general": "The crystal is relaxed with density functional theory in ABINIT, a plane-wave PAW code, using r²SCAN, a meta-GGA functional, with spin. DFT starts from a learned potential's guess (PET-MAD or PET-OMat) where that lies near the starting structure, and from the starting structure too where the guess goes far. A few collinear magnetic orders are tried wherever a moment survives, and the relaxation keeps the starting symmetry unless such an order lowers it. All this is at 0 K, for perfectly ordered crystals, without zero-point energy, spin–orbit coupling, a Hubbard U or long-range dispersion forces. ABINIT's PAW files are the JTH set, which was made with PBE."}, "structure": {"cell": {"a": 3.991, "c": 17.355}, "sites": [["Cu", "2c", "1/3", "2/3", 0.25], ["Cu", "4f", "1/3", "2/3", 0.6078], ["Se", "2d", "1/3", "2/3", 0.75], ["Se", "4e", 0, 0, 0.0692]], "relaxed_in": "r²SCAN", "starting_structure": "a calculated one from the Materials Project", "before_relaxation": {"space_group": "P6_3/mmc", "cell": {"a": 4.021, "c": 17.485}, "sites": [["Cu", "2c", "1/3", "2/3", 0.25], ["Cu", "4f", "1/3", "2/3", 0.6077], ["Se", "2d", "1/3", "2/3", 0.75], ["Se", "4e", 0, 0, 0.0695]]}}, "values": {"volume_Å3_per_atom": 19.95, "density_g_per_cm3": 5.93, "formation_energy_eV_per_atom": -0.178, "band_gap_eV": 0.0, "magnetic_order": "none"}, "notes_on_the_results": {"notes": ["Relaxed CuSe: space group P6_3/mmc, 12 atoms in the primitive cell, 19.95 Å³ per atom, 5.93 g/cm³", "Neighbours: Cu1 has 3 Se at 2.30 Å [CuSe₃ trigonal plane]. Cu2 has 4 Se (3 at 2.40 and 1 at 2.47 Å) [CuSe₄ tetrahedron, angles 106 to 113°]. Se1 has 5 Cu (3 at 2.30 and 2 at 2.47 Å). Se2 has 3 Cu at 2.40 Å and 1 Se at 2.40 Å. The shortest Cu–Cu distance is 3.38 Å.", "Formation energy: −0.178 eV per atom, from fcc Cu (space group Fm-3m) and trigonal Se (space group P3_121).", "Magnetism: no moments. No lower state came from starting with parallel spins.", "Band gap (r²SCAN): none, so it is a metal. Its electrons could fill whole bands, but these overlap the next by at least 1.58 eV. The density of states at the Fermi level, averaged over about 0.1 eV, is 0.30 per eV per atom."]}, "run_times": {"this_calculation": ["ABINIT, r²SCAN single point, 4 runs (12 atoms): from 3.9 min (128 k-points, light settings) to 8.4 min (128 k-points, spin-polarised, light settings) on 16 vCPUs, summing to 25 min.", "The learned potential PET-OMat, finite-difference Hessian to precondition DFT's relaxation (12 atoms): 9 s on 4 vCPUs (Intel Xeon).", "ABINIT, r²SCAN relaxation (12 atoms, 128 k-points, 3 steps): 15 min on 16 vCPUs (AMD EPYC).", "ABINIT, r²SCAN single point with band energies (12 atoms, 300 k-points, bands at 66 k-points): 12 min on 16 vCPUs (AMD EPYC).", "Together these used 14 vCPU-hours."]}}